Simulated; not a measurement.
{"formula": "Y2CrPt3Ge4", "space_group": "P-4m2", "property": "electric field gradients and quadrupole couplings", "method": {"name": "r²SCAN", "program": "dft", "known_error": "These runs use the DFT code's usual PAW data, as the ground state did."}, "notes": ["The gradients are for atoms at rest. Vzz is the tensor's principal value of largest size. A coupling is the size of eQVzz/h, for the isotope's tabulated quadrupole moment Q (Stone, IAEA, INDC(NDS)-0833, 2021). A site's number counts its element's sites in the structure's order.", "Spin–orbit coupling is left out, which can move the gradients at and beside Pt. In our tests it moved some heavy elements' by next to nothing, and Bi's in Bi₂Se₃ by over half.", "The gradients are those of the magnetic state, whose order, uneven filling of the orbitals or slight distortion can give a site a gradient or an asymmetry that the structure's symmetry forbids. Where it makes a site's atoms differ, the largest is given. An NQR line leaves out the hyperfine field of that order, which would split it.", "The remaining notes are on the crystal's structure and ground state.", "r²SCAN can give a metal moments that are too large, or that the real one lacks, and can choose the wrong order."], "caution": "Some of these results are doubtful; see the notes after them.", "values": {"sites": {"Y": {"Vzz_1e21_V_per_m2": 3.84, "asymmetry": 0.28}, "Cr": {"Vzz_1e21_V_per_m2": -1.83, "asymmetry": 0.0, "isotope": "53Cr", "quadrupole_coupling_size_MHz": 6.65, "highest_NQR_line_MHz": 3.33}, "Pt1": {"Vzz_1e21_V_per_m2": 1.67, "asymmetry": 0.0, "Vzz_axis": "along c"}, "Pt2": {"Vzz_1e21_V_per_m2": -9.0, "asymmetry": 0.08, "Vzz_axis": "along c (towards a neighbouring Ge)"}, "Ge1": {"Vzz_1e21_V_per_m2": -6.32, "asymmetry": 0.0, "isotope": "73Ge", "quadrupole_coupling_size_MHz": 30.0, "highest_NQR_line_MHz": 5.0}, "Ge2": {"Vzz_1e21_V_per_m2": -6.6, "asymmetry": 0.0, "isotope": "73Ge", "quadrupole_coupling_size_MHz": 31.3, "highest_NQR_line_MHz": 5.21}, "Ge3": {"Vzz_1e21_V_per_m2": 4.57, "asymmetry": 0.48, "isotope": "73Ge", "quadrupole_coupling_size_MHz": 21.7, "highest_NQR_line_MHz": 3.54}}}, "structure": {"cell": {"a": 4.105, "c": 10.85}, "sites": [["Y", "2g", 0, 0.5, 0.2447], ["Cr", "1a", 0, 0, 0], ["Pt", "1b", 0.5, 0.5, 0], ["Pt", "2g", 0, 0.5, 0.6356], ["Ge", "1c", 0.5, 0.5, 0.5], ["Ge", "1d", 0, 0, 0.5], ["Ge", "2g", 0, 0.5, 0.8611]], "relaxed_in": "r²SCAN", "starting_structure": "a calculated one from the Alexandria database"}, "ground_state": {"method": "r²SCAN", "program": "dft", "energy_above_hull_meV_per_atom": 0, "magnetic_order": "antiferromagnetic"}, "notes_on_the_results": {"notes": ["By Löwdin's projections in the DFT code, Pt1's d orbitals hold 8.95 electrons, and dxy + dx²−y² − (dxz + dyz)/2 − dz² is −0.02, with z along the axis of Vzz; Pt2's d orbitals hold 8.98 electrons, and dxy + dx²−y² − (dxz + dyz)/2 − dz² is 0.00, with z along the axis of Vzz. These counts move charge from anions to cations, so they compare only between sites with like neighbours, and to about 0.03 electron. A positive imbalance makes Vzz more positive, but uneven p orbitals, which aren't counted, often outweigh it.", "The gradient at Pt1 and Pt2 is what is left of large parts that cancel.", "At Y, Cr, Ge1, Ge2 and Ge3, a coarser mesh of k-points may change the gradient by up to a quarter, or by 0.04 × 10²¹ V/m² where it is small.", "We haven't compared a gradient at Pt1 and Pt2 with measurement, so the known error doesn't cover it."]}, "run_times": {"this_property": ["r²SCAN single point with electric field gradients (20 atoms, 484 k-points, spin-polarised): 3.2 min on 16 vCPUs (Intel Xeon).", "r²SCAN single point with electric field gradients on a coarser k-mesh as a check (20 atoms, 288 k-points, spin-polarised): 88 s on 16 vCPUs (Intel Xeon).", "r²SCAN single point (20 atoms, 288 k-points, spin-polarised): 59 s on 16 vCPUs (AMD EPYC).", "Together these used 91 vCPU-minutes."]}}